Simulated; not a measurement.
{"formula": "CuReBr6", "space_group": "C2/m", "property": "relaxed structure and formation energy", "method": {"name": "r²SCAN+rVV10", "program": "dft", "known_error": "On layered crystals in our tests, it missed measured formation enthalpies by 0.08 eV per atom and volumes by 1.9% on average. Its competing phases and elements may have used any of our builds. Put on one zero, their energies agreed within 0.13 meV per atom in nine of ten, but about one magnetic run in fifty ended in another state."}, "notes": ["The values with spin–orbit coupling rest on a further run, with no atom moved and the spins started along c. All the others leave it out.", "The hull is built from a list of measured and predicted phases of these elements, in the same method. Most of those were relaxed by a learned potential and then loosely by DFT, which in a few left the potential's cell as it was.", "In our tests the cohesive energies of 22 transition metals missed by 0.4 eV per atom on average, and a compound carries its elements' errors in proportion.", "The states at the Fermi level are averaged over about 0.1 eV.", "A label such as Br1 counts that element's sites, in the structure's order.", "The formation energy is relative to fcc Cu, hcp Re and solid Br₂.", "Our list of phases has no other structure of this formula, so none was compared.", "r²SCAN binds monovalent Cu in halides too weakly against divalent Cu and the metal, by 0.3 to 0.5 eV for each Cu atom in our tests against measurement. So it makes the real CuCl, CuBr and CuI unstable, and halides with less Cu too stable.", "Without a U, r²SCAN+rVV10 can turn an insulating oxide or halide with moments into a metal.", "The magnetic orders were compared without spin–orbit coupling, which is strong on Re, and can change which is lowest.", "r²SCAN+rVV10 can give a metal moments that are too large, or that the real one lacks, and can choose the wrong order."], "structure": {"cell": {"a": 6.551, "b": 10.984, "c": 6.553, "beta": 113.82}, "sites": [["Cu", "2a", 0, 0, 0], ["Re", "2d", 0, 0.5, 0.5], ["Br", "4i", 0.2764, 0, 0.7265], ["Br", "8j", 0.2426, 0.158, 0.2451]], "relaxed_in": "r²SCAN+rVV10", "before_relaxation": {"source": "a calculated one from the Alexandria database", "space_group": "C2/m", "cell": {"a": 6.925, "b": 12.345, "c": 6.917, "beta": 117.05}, "sites": [["Cu", "2a", 0, 0, 0], ["Re", "2d", 0, 0.5, 0.5], ["Br", "4i", 0.2907, 0, 0.7096], ["Br", "8j", 0.2452, 0.142, 0.2454]]}}, "values": {"formation_energy_eV_per_atom": -0.375, "energy_above_hull_meV_per_atom": 29, "cohesive_energy_eV_per_atom": 3.0, "band_gap_eV": 0.0, "states_at_fermi_level_per_eV_per_atom": 0.35, "unenhanced_sommerfeld_coefficient_mJ_per_K2_per_mol_of_atoms": 0.83, "density_g_per_cm3": 5.61, "volume_Å3_per_atom": 26.96, "magnetic_order": "antiferromagnetic", "kind_of_order_is_decided_in_this_method": true, "net_moment_μB_per_formula_unit": 0.0, "formation_energy_with_spin_orbit_eV_per_atom": -0.366, "band_gap_with_spin_orbit_eV": 0.0, "states_at_fermi_level_with_spin_orbit_per_eV_per_atom": 0.36, "dimensions_of_bonding": 2, "is_polar": false, "nearest_neighbours_Å": {"Cu–Br": 2.46, "Re–Br": 2.47}, "neighbours": {"Cu": "6 Br (4 at 2.46 and 2 at 3.02 Å) [CuBr₆ octahedron, uneven bonds]", "Re": "6 Br (2 at 2.47 and 4 at 2.52 Å) [ReBr₆ octahedron, angles 87 to 93°]", "Br1": "1 Re at 2.47 Å and 1 Cu at 3.02 Å (Re–Br–Cu 180°)", "Br2": "1 Cu at 2.46 Å and 1 Re at 2.52 Å (Cu–Br–Re 92°)"}, "shortest_distances_of_other_pairs_Å": {"Cu–Re": 3.58}, "lowest_mixture_of_other_formulas": [{"formula": "ReBr4", "space_group": "P2/c", "share_of_atoms": 0.625, "formation_energy_eV_per_atom": -0.393, "structure_is_by_analogy": true}, {"formula": "CuBr2", "space_group": "C2/m", "share_of_atoms": 0.375, "formation_energy_eV_per_atom": -0.422, "structure_is_from": "the Materials Project"}], "energy_above_that_mixture_meV_per_atom": 29}, "notes_on_the_results": {"notes": ["DFT reaches this structure both by itself and after a learned potential has taken the relaxation's first steps. No distortion of lower symmetry was looked for, except any that an order of spins or orbitals brings, so the crystal may be unstable against one.", "Through its 6 Br, Cu shares edges with 2 Re, and corners with 2 Re. Through its 6 Br, Re shares edges with 2 Cu, and corners with 2 Cu.", "The strongest bonds, judged by their lengths, form layers, and the shortest contact between those is Br–Br at 3.77 Å."]}, "run_times": {"relaxation_and_ground_state": ["The learned potential PET-MAD, first guess at the structure, which DFT may not use (8 atoms): 11 s on 4 vCPUs (Intel Xeon).", "r²SCAN+rVV10 single point, 11 runs (8 atoms): from 9 s (84 k-points, light settings) to 32 s (84 k-points, spin-polarised, light settings) on 4 vCPUs (Intel Xeon), summing to 2.7 min.", "r²SCAN+rVV10 single point, 12 runs (spin-polarised, light settings): from 6 s (8 atoms, 128 k-points) to 22 s (16 atoms, 48 k-points) on 16 vCPUs (Intel Xeon), summing to 2.6 min.", "r²SCAN+rVV10 relaxation, 5 runs (spin-polarised): from 10 s (8 atoms, 64 k-points, 2 steps) to 77 s (8 atoms, 448 k-points, 4 steps) on 16 vCPUs (Intel Xeon), summing to 3.5 min.", "r²SCAN+rVV10 single point with band energies (16 atoms, 224 k-points, bands at 183 k-points, spin-polarised): 77 s on 16 vCPUs (Intel Xeon).", "r²SCAN+rVV10 single point with density of states (16 atoms, 48 k-points, 384-point k-mesh for the density of states, spin-polarised): 46 s on 16 vCPUs (Intel Xeon).", "r²SCAN+rVV10+SOC single point with density of states (16 atoms, 48 k-points, 384-point k-mesh for the density of states): 3.0 min on 16 vCPUs (Intel Xeon).", "Together these used 3.2 vCPU-hours."]}}